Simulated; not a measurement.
{"formula": "BeO", "space_group": "P4_2/mnm", "property": "point defect", "of": {"defect": "S on O's site"}, "method": {"name": "HSE06 supercell at one k-point, with the atoms held where r²SCAN left them after a search in PBEsol, and corrected for its size", "program": "VASP 6.6.1, with our DFT code for the band gap and the permittivities, and pydefect 0.10.1 for the correction", "known_error": "This sort of defect wasn't checked systematically, but donors' levels deeper than 0.1 eV were 0.3 eV from measured ones on average, and anion vacancies' 0.5 eV."}, "notes": ["Charges from +4 to −2 were calculated, in a supercell of 128 atoms whose images lie 10.7 Å apart. There, at one mean-value k-point, away from Γ, VASP relaxed 22 defect structures with PBEsol, and then, with r²SCAN, the best at each charge that the defect held. A relaxation stops, often at its first step in the second functional, once it is predicted to gain under 4 meV more in the first or 8 meV in the second, and that gain is counted. One that runs out of steps may have up to 50 meV left. The size correction (after Kumagai and Oba) uses a static permittivity of 5.7 to 7.3 by axis.", "No charge more positive than +4 was calculated, though it may reach one, so a level may be missing. An electron that might trap itself beside it wasn't sought. Only the nearest neighbours are listed, so longer bonds may be left out.", "The remaining notes are on the crystal's structure and ground state.", "A real form can lie above another if it is made at high pressure or temperature. DFT can also misrank two forms, as r²SCAN puts rutile above anatase, and hcp Co above bcc.", "The gap in r²SCAN is typically 20 to 30% too narrow, by our tests."], "caution": "Some of these results are doubtful; see the notes after them.", "structure": {"cell": {"a": 4.604, "c": 2.683}, "sites": [["Be", "4f", 0.1733, 0.1733, 0], ["O", "4g", 0.1889, 0.8111, 0]], "relaxed_in": "r²SCAN", "starting_structure": "a calculated one from the Materials Project"}, "values": {"host_band_gap_eV": 9.14, "stable_charges": [4, 3, 1, 0], "further_charges_may_be_stable": true, "transition_levels": [{"charges": "+4/+3", "above_valence_band_eV": 0.07, "below_conduction_band_eV": 9.07}, {"charges": "+3/+1", "above_valence_band_eV": 0.81, "below_conduction_band_eV": 8.32}, {"charges": "+1/0", "above_valence_band_eV": 1.6, "below_conduction_band_eV": 7.54}]}, "ground_state": {"method": "r²SCAN", "program": "our DFT code", "energy_above_hull_meV_per_atom": 15, "magnetic_order": "none"}, "notes_on_the_results": {"notes": ["VASP then ran HSE06 on five of the defect's structures and on the perfect cell, with the atoms held. Those are the states that were stable in r²SCAN or might become so, and the hybrid hasn't tested any other charge. The valence-band top is the perfect cell's highest level, moved by r²SCAN's step from its k-point to the true top, and the gap of 9.1 eV is HSE06's by our DFT code.", "As the Fermi level rises through the gap, the defect's charge goes from +4 to +3, then +1, then 0. (+4/+3) lies 0.07 eV above the valence-band top and 9.07 eV below the conduction-band bottom. (+3/+1) lies 0.81 eV above the valence-band top and 8.32 eV below the conduction-band bottom. It takes more than one electron at once (negative U), and there the charge +2 lies 0.43 eV higher. (+1/0) lies 1.60 eV above the valence-band top and 7.54 eV below the conduction-band bottom. No negative state was found to be stable in the gap.", "Counting from the valence-band top, the study from r²SCAN's energies, in the same gap, has (+3/+1) at 0.86 eV; (+1/0) at 1.83 eV.", "At a charge of 0, it has 4 Be at 1.89 to 1.96 Å, where O had 4 Be at 1.61 to 1.67 Å. At a charge of +1, with one unpaired electron and 60% of the atoms' spin on one S, it has 4 Be at 1.93 to 2.10 Å, where O had 4 Be at 1.61 to 1.67 Å. At a charge of +3, with one unpaired electron and 54% of the atoms' spin on one S, it has 1 O at 1.65 Å and 1 Be at 1.96 Å, where O had 4 Be at 1.61 to 1.67 Å (of which 3 Be are now 2.21 to 2.37 Å away), and lies 0.5 Å off the site, and one Be atom has moved 1.0 Å away from the defect's site. At a charge of +4, it has 2 O at 1.67 to 1.70 Å, where O had 4 Be at 1.61 to 1.67 Å (of which 4 Be are now 2.21 to 2.53 Å away), and lies 0.8 Å off the site, and 2 Be atoms have moved 1.0 to 1.2 Å away from the defect's site.", "At a charge of +4, HSE06 leaves a force of 1.0 eV/Å, net of any in the perfect cell, on an atom, so that state might gain up to some tenths of an eV by relaxing.", "That near the valence-band top, and at so high a charge, (+4/+3) may not lie in the gap at all, given the error of the correction for the cell's size.", "In the study in r²SCAN, the last hole at a charge of +4 is bound hardly more deeply, if at all, than one that traps itself in the perfect crystal, which gains 0.71 eV with its self-interaction avoided. So it may belong or pass to the host, and that charge may not be stable. HSE06 often makes so wide a gap too narrow, by a few tenths of an eV or, in the widest, by over 2 eV, so levels may lie further from one edge or both than is given, and one just inside the true gap may be missed.", "The remaining notes are on the crystal's structure and ground state.", "The crystal lies 15 meV per atom above another structure of this formula, a measured one (COD 9008861) in space group P6_3mc."]}, "run_times": {"this_property": ["Our DFT code, r²SCAN single point (8 atoms, 160 k-points): 4 s on 4 vCPUs (AMD EPYC).", "Our DFT code, HSE06 single point with band energies (8 atoms, 108 k-points, bands at 1 k-point): 7 s on 16 vCPUs (AMD EPYC).", "Our DFT code, r²SCAN single point with band energies (8 atoms, 539 k-points, bands at 4 k-points): 5 s on 4 vCPUs (AMD EPYC).", "Our DFT code, r²SCAN DFPT Γ-point phonons, permittivity and Born charges with their ground state (8 atoms, 160 k-points, further k-points of its own for the field's response): 12 s on 4 vCPUs (AMD EPYC).", "pydefect, finite-size charge corrections, 29 runs: 2 to 3 s each on 4 vCPUs, summing to 62 s.", "Its runs, timed or not, include those on the perfect crystal, and the semilocal search for the defect's structures."]}}